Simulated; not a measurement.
{"material": "amorphous C₅₃H₄₇ at 1.738 g/cm³", "family": "covalent amorphous films", "design": {"base": "C", "second": "H", "second_percent": 47, "third": null, "third_percent": 0, "fourth": null, "fourth_percent": 0, "packing": 75}, "nominal_atomic_percent": {"C": 53.0, "H": 47.0}, "method": "Learned potentials (NEPs) cooled 6 melts of about 149 atoms (starting temperature 4000 K) at 8.8 to 35 K/ps, at the design's density. Of several coolings of each, the amorphous one of lowest energy was annealed by the learned potential PET-MAD. The amorphous ones were 6 from NEP89. r²SCAN+rVV10 then relaxed each glass's atoms at 0 K. Springs hindered gas molecules from forming while it was hot, and where there is Si they also hinder any O from bonding to C or H. The density is an input. So fast a quench leaves far more dangling bonds than a real film has, and the composition may really crystallise or unmix. VASP then calculated the cells in r²SCAN+rVV10 at one k-point, without spin. A cell counts as relaxed if no force is over 0.15 eV/Å. A learned potential proposes how the ions follow a strain or a field, and directions in which it slides are pinned. That can leave one cell's modulus a fifth too high. The moduli are Voigt's averages, an upper bound. Neighbours are counted within 0.4 Å of the sum of their covalent radii but not across four-membered rings, and their means are over the atoms other than hydrogen. The mean bond length averages each kind of bond's median, and leaves out bonds to hydrogen. The formation energy is from the elements' crystals and molecules, whose runs had their own cutoff and k-meshes, with no correction. The electrons' responses are plain r²SCAN's. The spectrum is of independent electrons on a finer mesh, with the empty bands raised by HSE06's shift. The index is at 633 nm, from ε∞ in a finite field, with that spectrum's dispersion. A defect's absorption can pull a cell's index below √ε∞.", "check_against_measurements": {"summary": "Against measurements on deposited films, at their measured densities, this method's mean error, and its root-mean-square error in a change, were: Young's modulus 15% high and 31% (9 cases, and 4 with no value); index 31% high and 76% (10 cases, and 7 with no value); dielectric constant κ 4% low and 23% (13 cases, and 1 with no value). Over amorphous materials of all sorts, they were 1% high and 2% for 50 bond lengths, and 1% high and 13% for 53 coordination numbers. The index did no better than predicting no change. No formation energy or thermal conductivity was compared.", "properties": {"Young's modulus": {"bar": "missed, with an error in a change of 31%, against a bar of 22% and 143% for predicting no change", "least_change_taken_as_resolved": "37%"}, "dielectric constant κ": {"bar": "missed, with an error in a change of 23%, against a bar of 15% and 40% for predicting no change", "least_change_taken_as_resolved": "27%"}, "mean bond length": {"bar": "missed, with an error in a change of 2.7% among films, against a bar of 2% and 22% for predicting no change", "least_change_taken_as_resolved": "4%"}, "mean coordination number": {"bar": "missed, with an error in a change of 13% (15% among films), against a bar of 10% and 69% for predicting no change", "least_change_taken_as_resolved": "17%"}}, "failed": {"refractive index": "an error in a change of 76%, against a bar of 3.5% and 18% for predicting no change"}}, "caution": "Some of these results are doubtful; see the notes after them.", "density_g_per_cm3": {"mean": 1.738, "standard_error": 0.0, "cells": 5}, "youngs_modulus_gpa": {"mean": 96.772, "standard_error": 4.329, "cells": 5}, "mean_coordination": {"mean": 3.448, "standard_error": 0.019, "cells": 5}, "mean_bond_length_angstrom": {"mean": 1.479, "standard_error": 0.006, "cells": 5}, "formation_energy_ev_per_atom": {"mean": 0.091, "standard_error": 0.01, "cells": 5}, "pressure_gpa": {"mean": 7.067, "standard_error": 0.787, "cells": 5}, "reuss_lower_bound_on_youngs_modulus_gpa": 80.138, "neighbours": {"C": {"C": {"number": 2.562, "median_distance_angstrom": 1.479}, "H": {"number": 0.886, "median_distance_angstrom": 1.089}}, "H": {"C": {"number": 1.0, "median_distance_angstrom": 1.089}}}, "notes_on_the_results": {"remarks": ["At this density 1 of the 6 melts ended with a large hole, or with no network that runs through the cell in all three directions, and is left out.", "Cell 1 gave no response to a field. Its ε∞ was very uneven or far too large, as a level in the gap can make it, and is left out.", "Cell 2 gave no response to a field. Its gap in r²SCAN is under 0.25 eV, which is too narrow for a finite field.", "Cell 3 gave no response to a field. The electrons didn't reach self-consistency.", "The cells together hold free molecules, which a real film might lose: 1 C2H6, 2 CH4.", "HSE06's highest filled and lowest empty levels at Γ, which may be a defect's, lie 0.84, 0.21, 0.38 eV apart in the cells. It puts the six levels on each side of the gap 0.65 eV further apart, on average, than r²SCAN does."]}, "run_times": ["melt and quenches on learned NEPs in LAMMPS, and an anneal on PET-MAD-S 1.6, 6 runs (149 atoms): 6,809 to 8,679 s each on 4 vCPUs (AMD EPYC).", "r²SCAN+rVV10 relaxation in VASP, 5 runs (149 atoms): 327 to 1,593 s each on 16 vCPUs (AMD EPYC).", "r²SCAN response to a field in VASP (149 atoms): 822 s on 16 vCPUs (Intel Xeon).", "r²SCAN+rVV10 force constants in VASP (149 atoms): 465 s on 16 vCPUs (AMD EPYC).", "r²SCAN+rVV10 elastic constants in VASP, 5 runs (149 atoms): 522 to 745 s each on 16 vCPUs (Intel Xeon).", "HSE06 levels in VASP, 3 runs (149 atoms): 62 to 321 s each on 16 vCPUs (AMD EPYC, Intel Xeon).", "r²SCAN optical spectrum in VASP, 3 runs (149 atoms): 315 to 590 s each on 16 vCPUs (Intel Xeon).", "r²SCAN response to a field in VASP, with no result, 2 runs: 43 to 1,941 s each on 16 vCPUs (Intel Xeon)."]}